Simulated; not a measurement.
{"formula": "NdPuZn2Sb2O2", "space_group": "P4mm", "property": "refractive index and optical absorption", "method": {"name": "r²SCAN by independent particles, moved to HSE06's gap, without excitons, local fields, phonons or spin–orbit coupling", "program": "our DFT code", "known_error": "We have no test on magnets or with 4f electrons held in the core, and in our tests on 54 other crystals with direct gaps over 1.2 eV, it missed the refractive index measured below the gap by 3% on average."}, "notes": ["Spin–orbit coupling, which is left out, splits a partly filled f shell, and may change the gap and this spectrum markedly.", "The onsets share the error of HSE06's gap. We have no test on such magnets, and in our tests on four magnetic dioxides of actinides HSE06 missed the measured gap by 0.3 eV on average.", "The remaining notes are on the crystal's structure and ground state.", "Nd is calculated as trivalent, with its 4f electrons held in the core, so their moment and levels are left out. Its PAW file is pslibrary's, regenerated with an added f projector that was set by agreement with VASP.", "A partly filled 5f shell has several states in r²SCAN, and a calculation can end in one that is up to 0.1 eV per atom above the lowest, with another gap and another ranking of the magnetic orders.", "r²SCAN puts the filled 5f levels of plutonium too high and the empty ones too low, so the real gap may be much wider than r²SCAN's. Spin–orbit coupling, which is left out, splits the 5f bands of plutonium, and may change the band gap markedly.", "r²SCAN can choose the wrong magnetic order, or give one to a crystal that really has none."], "caution": "Some of these results are doubtful; see the notes after them.", "values": {"refractive_index_at_long_wavelengths": 3.53, "electronic_permittivity": 12.5, "refractive_index_at_589_nm": 3.83, "refractive_index_at_589_nm_by_polarisation": {"across c": 3.86, "along c": 3.78}, "birefringence_at_long_wavelengths": 0.08, "birefringence_at_589_nm": 0.078, "abbe_number": null, "onset_of_direct_absorption_at_1_per_μm_eV": 0.78, "onset_above_band_gap_eV": 0.03, "onset_of_direct_absorption_at_10_per_μm_eV": 2.42, "direct_absorption_at_589_nm_per_μm": 6.8, "efficiency_of_an_ideal_solar_cell_0.5_μm_thick_by_direct_absorption_percent": 23.6}, "structure": {"cell": {"a": 4.163, "c": 9.534}, "sites": [["Nd", "1a", 0, 0, 0], ["Pu", "1b", 0.5, 0.5, 0.2345], ["Zn", "2c", 0.5, 0, 0.6203], ["Sb", "1a", 0, 0, 0.4404], ["Sb", "1b", 0.5, 0.5, 0.805], ["O", "2c", 0.5, 0, 0.1223]], "relaxed_in": "r²SCAN", "starting_structure": "a calculated one from the Open Quantum Materials Database"}, "ground_state": {"method": "r²SCAN", "program": "our DFT code", "energy_above_hull_meV_per_atom": 7, "magnetic_order_without_4f_moments": "antiferromagnetic"}, "notes_on_the_results": {"notes": ["Every transition is moved up by 0.39 eV, which makes the least direct gap 0.74 eV, as in HSE06. That is also its band gap.", "The transition across r²SCAN's least direct gap is weak: its Kane energy 2|p|²/m is 0.04 eV, as a mean over polarisations (0.06 across c and 0.00 along c). That is summed over the 2 transitions within about 0.03 eV of the lowest. The first transition at that point whose mean Kane energy is 1 eV or more lies 1.41 eV higher.", "The polarisations' onsets lie close together: their spread, from where one reaches 1 per μm to where all do, is 0.01 eV.", "Up to 8 eV, the mean ε₂, smoothed by 0.1 eV, has peaks of 4.1 at 1.0 eV and 24 at 4.3 eV.", "Light of 589 nm lies above the direct gap, so the index there is the real part of a complex one, which we haven't tested and which can change fast with the wavelength. The mean index rises by 0.4387 from 656 to 486 nm, for an Abbe number of 6.5, which doesn't count, since the crystal absorbs at or near those wavelengths.", "Sunlight (AM1.5G) offers 58.0 mA/cm² above the band gap of 0.74 eV, of which a film 500 nm thick on a mirror, with no reflection at its front, absorbs 55.2. With only the radiative loss of a perfect absorber with that gap, a film's efficiency would be 23.6%. That is as uncertain as the absorption near the edge.", "The shift exceeds the gap that it corrects, so the strength of the absorption near the edge is uncertain. Where that absorption is strong, the index is uncertain too, even at long wavelengths. In a magnet one shift for all transitions is crude, and those within an ion's own shell, which colour many such crystals, are missing. Local fields would lower the index and the absorption most for light polarised perpendicular to its layers. In our tests on four layered semiconductors, that index less the one within the layers was 0.2 to 0.6 too high, so a large birefringence may be half the real one, and a small one many times too small or of the wrong sign. With Pu, spin–orbit coupling could lower the edge by anything from almost nothing to about 1.2 eV, and no value from this spectrum is corrected for that. If p, d or f levels of Pu and Sb form a band edge, spin–orbit coupling mixes them, which can brighten a weak or forbidden transition, though not one that parity forbids. The 4f electrons of Nd are held in the core, so every transition from or to them is missing, and the real crystal can absorb light below these onsets. r²SCAN misplaces the f levels of Pu, so the transitions from or to them are unreliable.", "Spin–orbit coupling, which is left out, may take much of so narrow a gap or invert it, which would make this spectrum's edge false.", "The remaining notes are on the crystal's structure and ground state.", "The ground state's moments on plutonium are the spins alone, without the orbital moments that spin–orbit coupling brings. The real moments on plutonium, and their order, may be quite different, or they may vanish.", "A further run in VASP shows that spin–orbit coupling may open, close or invert a gap in the ground state."]}, "run_times": {"this_property": ["Our DFT code, HSE06 single point with band energies, 2 runs (16 atoms, 32 k-points, bands at 5 k-points, spin-polarised): 8.9 to 30 min each on 16 vCPUs (Intel Xeon).", "Our DFT code, PBEsol+U single point, 2 runs (16 atoms, 9 k-points, spin-polarised): 18 to 20 s each on 4 vCPUs (Intel Xeon).", "Our DFT code, PBEsol+U search for the lowest filling of the orbitals (16 atoms, 9 k-points, spin-polarised, light settings): 4.7 min on 4 vCPUs (Intel Xeon).", "Our DFT code, r²SCAN single point with independent-particle optics, 2 runs (16 atoms, 128 k-points, spin-polarised): 4.4 min (1 k-point for the optics, 54 empty bands) and 40 min (98 empty bands, k·p interpolation between the k-points) on 4 vCPUs (Intel Xeon).", "Together these used 14 vCPU-hours."]}}